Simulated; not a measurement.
{"subject": "A step of wet etching: the Si–Cl bond of Si(SiH₃)₃–Cl, attacked in water by NH₃, with 3 further water molecules", "context": "The cluster is a free molecule that stands for one site of silicon after a halogen's etch, with no lattice to hold it. The etchant is met in ammonia and the SC-1 clean. Clusters and etchants are crossed systematically, so this needn't be a workable etch, and one step's rate isn't a film's etch rate.", "cluster_smiles": "[SiH3][Si:1]([SiH3])([SiH3])[Cl:2]", "etchant_smiles": "[NH3:3]", "numbered_atoms": "1 is the centre, 2 leaves it, and 3 or an atom like it attacks. Protons on N, O, S and halogens are free to move, so the names are of the starting forms.", "total_charge": 0, "method": {"search": "A learned potential (OrbMol-v2), with a correction for the solvent that we fitted to DFT, searched at random for the complexes, intermediates and saddles, with protons passing directly or by way of the other molecules. It kept only paths on which the named etchant breaks the named bond, though a water may bind the centre too, and which leave the cluster's other bonds whole. So an attack by another of the molecules, on another bond or on a capping group may be faster. Most of that search ran on a quicker network that we taught to copy the potential, which then refined the lowest. All structures are closed shells, so no path by way of radicals, or of the solid's own electrons and holes, was searched.", "structures_and_vibrations": "B3LYP-D4 in PySCF, in a C-PCM continuum of water with SMD's radii (but at least 2 Å for metals), then converged the lowest candidates, followed each saddle downhill to both its ends by relaxations in short steps, and gave the vibrations, by differences of its forces. Its basis is def2-SVP on H to F, and def2-TZVP on heavier atoms without the main groups' f functions, with diffuse functions on N, chalcogens and halogens. Every structure, vibration and energy here is from DFT or beyond. ", "energies": "Final energies are single points by PySCF, in the def2-TZVPD basis with density fitting, in SMD's continuum of water at 25 °C, with SMD18's radii for Br and I and at least 2 Å for each metal. Elements past Kr have def2's scalar-relativistic core potentials, and there is no other relativity, no spin–orbit coupling and no counterpoise correction. The second continuum is C-PCM, with 1.2 times the van der Waals radii (1.32 Å for H, and at least 2.4 Å for metals) and no surface tensions. The values in a vacuum are on the same structures. There most ions with two or more negative charges don't bind their last electrons, which only the basis holds in. CCSD(T) is a composite estimate of its basis limit in a vacuum, with ωB97M-V's solvation energy added: Hartree–Fock in quadruple zeta, MP2's correlation extrapolated from triple and quadruple zeta (both by PySCF), and Psi4's DLPNO-CCSD(T) less its local MP2 in triple zeta, with its normal cut-offs, but for a tight one on pairs and looser ones on triples. The bases are jun-cc-pV(n+d)Z for H, B to F and Al to Cl, cc-pwCVnZ for the d block, and aug-cc-pwCVnZ less its highest diffuse shell for the heavier p block, with core potentials from Cu on. The d block's outer cores and the heavier p block's d shells are correlated, and other cores are frozen. On 14 small reactions of ours, the local approximation was 0.014 eV (0.6% of their mean size) from canonical CCSD(T) on average, and at most 0.04 eV (3%), and bound every complex a little too weakly.", "charges_and_bond_orders": "Charges, Wiberg's bond orders (both in intrinsic atomic orbitals) and frontier levels are ωB97M-V's in SMD. Atoms are numbered by their lines in that point's own structure, and angles are in degrees.", "free_energies": "A free energy adds to each method's energy the zero-point and thermal terms of a rigid rotor and harmonic oscillator, with Grimme's free-rotor entropy for soft modes, at 1 mol/L. Each state is the lowest arrangement that was found for it, with no symmetry number or entropy of conformers, so values are for one bond. Changes of conformer and of hydrogen bonds, the moves of protons away from an intermediate's centre or within the reactants' and products' complexes, and a metal's uptake of water are all taken to be fast.", "barriers_and_rates": "The barrier is the largest rise in free energy along the path, from the separate reactants, their complex, or any intermediate that is reached before that rise's top. B3LYP-D4, with estimated thermal terms, judges which minima off the path are so reached. But where such a minimum seemed deep enough to raise the barrier, and its way in lay within about 30 kJ/mol of that top, ωB97M-V at 25 °C settles it for all methods. Every method's barrier is along the path that is lowest by ωB97M-V, which needn't be its own lowest. Rates are Eyring's, with no tunnelling or recrossing. The continuum is that of pure water at 25 °C at every temperature, which is a rough stand-in for a hot or concentrated bath, and its own entropy is counted in the energy. Bringing molecules together costs a gas's entropy here, so a barrier from the separate reactants probably grows too fast with temperature, by roughly 15 kJ/mol in 100 K, and these rates give no reliable activation energy."}, "known_errors": "These calculations missed their check against measurements, in every method. On 31 measured rates of molecules in water, ωB97M-V's barriers are 13 kJ/mol (17%) off on average, which is over a hundredfold in rate. It orders 49 of 53 clearly different pairs of molecules' rates rightly, but its differences are about as far off as the measured ones are large. Against 19 etch rates of Si, Ge and their compounds, each taken as one site's barrier, it's 27 kJ/mol (30%) off, and orders only 16 of 21 clear pairs rightly, so it doesn't predict selectivities. Its 22 activation energies are 30 kJ/mol (51%) too low on average. No molecule tested an oxidation, fluoride's attack on Si, or any bond of Si or Ge but Si–O, and nothing tested HfO₂, ZrO₂, a low-k film or any III–V compound but AlN. In our own tests, three new searches in place of the one, with an earlier and less thorough way of following them up, moved 102 barriers by 4 kJ/mol (6%) on average, 13 of them by over 10, and by at most 26. Converging and vibrating the structures again in a triple-zeta basis on every atom moved 21 smaller cases' barriers by 1.2 kJ/mol (1.4%) on average, and by at most 4. The forces leave out the grid's response. Adding it, on a finer grid, moved 34 structures' free energies by 0.3 kJ/mol on average (0.4% of a typical barrier), and by at most 3.", "separate_reactants": {"about": "The zero of every level is the cluster alone at 1 mol/L, and the etchant together with its waters at 1 mol/L, each in the continuum.", "cluster": {"centre": "Si2", "centre's_charge": 0.22, "centre's_neighbours": [{"atoms": "Si2–Cl5", "group": "Cl, which leaves", "length_ang": 2.128, "bond_order": 0.82, "charge": -0.38, "hydrogen_bonds_accepted": 0}, {"atoms": "Si2–Si1", "group": "SiH₃", "length_ang": 2.348, "bond_order": 0.97, "charge": 0.42, "angle_from_the_leaving_atom": 107}, {"atoms": "Si2–Si3", "group": "SiH₃", "length_ang": 2.348, "bond_order": 0.97, "charge": 0.41, "angle_from_the_leaving_atom": 106}, {"atoms": "Si2–Si4", "group": "SiH₃", "length_ang": 2.348, "bond_order": 0.97, "charge": 0.42, "angle_from_the_leaving_atom": 107}], "highest_filled_eV": -9.617, "lowest_empty_eV": 0.582}, "etchant_with_its_waters": {"molecules": "NH₃ + 3 H₂O", "highest_filled_eV": -10.594, "imaginary_modes_counted_as_real_per_cm": ["14i"]}}, "mechanism": "associative: the centre takes a new group, and the bond breaks afterwards", "lowest_path_found": [{"point": "the reactants' complex", "molecules": "Si₄H₉Cl + NH₃ + 3 H₂O", "free_energy_at_25_C_kJ_per_mol": {"ωB97M-V": 23.9, "PBE0-D3(BJ)": 27.7, "r²SCAN-D4": 27.0, "LC-ωPBE-D3(BJ)": 25.4, "CCSD(T)": 31.5, "ωB97M-V in C-PCM": 28.0}, "energy_without_thermal_terms_by_ωB97M-V_kJ_per_mol": -32.8, "centre": "Si2", "centre's_charge": 0.24, "centre's_neighbours": [{"atoms": "Si2–Cl5", "group": "Cl, which leaves", "length_ang": 2.172, "bond_order": 0.74, "charge": -0.43, "hydrogen_bonds_accepted": 0}, {"atoms": "Si2–Si1", "group": "SiH₃", "length_ang": 2.347, "bond_order": 0.97, "charge": 0.42, "angle_from_the_leaving_atom": 105}, {"atoms": "Si2–Si3", "group": "SiH₃", "length_ang": 2.35, "bond_order": 0.97, "charge": 0.42, "angle_from_the_leaving_atom": 101}, {"atoms": "Si2–Si4", "group": "SiH₃", "length_ang": 2.348, "bond_order": 0.97, "charge": 0.43, "angle_from_the_leaving_atom": 103}], "imaginary_modes_counted_as_real_per_cm": ["8i"]}, {"point": "saddle 1", "what": "Between the two ends of its descents, Si2–N6 forms.", "unstable_mode_per_cm": "95i", "that_mode_mostly_changes": ["Si2–N6"], "free_energy_at_25_C_kJ_per_mol": {"ωB97M-V": 37.1, "PBE0-D3(BJ)": 44.3, "r²SCAN-D4": 45.1, "LC-ωPBE-D3(BJ)": 40.2, "CCSD(T)": 42.6, "ωB97M-V in C-PCM": 44.2}, "energy_without_thermal_terms_by_ωB97M-V_kJ_per_mol": -19.6, "centre": "Si2", "centre's_charge": 0.21, "centre's_neighbours": [{"atoms": "Si2–Cl5", "group": "Cl, which leaves", "length_ang": 2.168, "bond_order": 0.76, "charge": -0.4, "hydrogen_bonds_accepted": 1}, {"atoms": "Si2–Si1", "group": "SiH₃", "length_ang": 2.345, "bond_order": 0.97, "charge": 0.42, "angle_from_the_leaving_atom": 104}, {"atoms": "Si2–Si3", "group": "SiH₃", "length_ang": 2.346, "bond_order": 0.97, "charge": 0.42, "angle_from_the_leaving_atom": 105}, {"atoms": "Si2–Si4", "group": "SiH₃", "length_ang": 2.35, "bond_order": 0.98, "charge": 0.42, "angle_from_the_leaving_atom": 101}, {"atoms": "Si2–N6", "group": "NH₃", "length_ang": 3.071, "bond_order": 0.06, "charge": -0.85, "hydrogen_bonds_accepted": 0, "angle_from_the_leaving_atom": 172}]}, {"point": "intermediate 1", "what": "an adduct", "molecules": "Si₄H₁₂NCl + 3 H₂O", "free_energy_at_25_C_kJ_per_mol": {"ωB97M-V": 2.2, "PBE0-D3(BJ)": 8.7, "r²SCAN-D4": 10.1, "LC-ωPBE-D3(BJ)": 4.6, "CCSD(T)": 12.7, "ωB97M-V in C-PCM": 1.8}, "energy_without_thermal_terms_by_ωB97M-V_kJ_per_mol": -70.9, "centre": "Si2", "centre's_charge": 0.29, "centre's_neighbours": [{"atoms": "Si2–Cl5", "group": "Cl, which leaves", "length_ang": 2.759, "bond_order": 0.22, "charge": -0.67, "hydrogen_bonds_accepted": 1}, {"atoms": "Si2–Si1", "group": "SiH₃", "length_ang": 2.342, "bond_order": 0.98, "charge": 0.42, "angle_from_the_leaving_atom": 82}, {"atoms": "Si2–Si3", "group": "SiH₃", "length_ang": 2.341, "bond_order": 0.98, "charge": 0.42, "angle_from_the_leaving_atom": 80}, {"atoms": "Si2–Si4", "group": "SiH₃", "length_ang": 2.341, "bond_order": 0.98, "charge": 0.42, "angle_from_the_leaving_atom": 80}, {"atoms": "Si2–N6", "group": "NH₃", "length_ang": 1.941, "bond_order": 0.54, "charge": -0.76, "hydrogen_bonds_accepted": 0, "angle_from_the_leaving_atom": 176}]}, {"point": "held point 1", "what": "No clearly lower saddle was found for this part, in which Si2–Cl5 breaks. So B3LYP-D4 held that bond at a series of lengths, and relaxed each structure from its neighbour, starting from an arrangement that the learned potential had searched for. This is that scan's highest point.", "scan's_lengths_ang": [2.76, 2.83, 2.98, 3.14, 3.3, 3.46, 3.62, 3.78, 3.94, 4.11], "scan's_B3LYP-D4_energies_above_a_minimum_with_the_bond_whole_kJ_per_mol": [0.2, 0.5, 2.3, 5.6, 10.0, 14.1, 17.2, 20.3, 23.2, 25.6], "free_energy_at_25_C_kJ_per_mol": {"ωB97M-V": 39.3, "PBE0-D3(BJ)": 41.4, "r²SCAN-D4": 42.4, "LC-ωPBE-D3(BJ)": 40.3, "CCSD(T)": 48.8, "ωB97M-V in C-PCM": 32.3}, "energy_without_thermal_terms_by_ωB97M-V_kJ_per_mol": -31.7, "centre": "Si2", "centre's_charge": 0.31, "centre's_neighbours": [{"atoms": "Si2–Cl5", "group": "Cl, which leaves", "length_ang": 4.105, "bond_order": 0, "charge": -0.85, "hydrogen_bonds_accepted": 1}, {"atoms": "Si2–Si1", "group": "SiH₃", "length_ang": 2.348, "bond_order": 0.99, "charge": 0.42, "angle_from_the_leaving_atom": 104}, {"atoms": "Si2–Si3", "group": "SiH₃", "length_ang": 2.352, "bond_order": 0.98, "charge": 0.43, "angle_from_the_leaving_atom": 64}, {"atoms": "Si2–Si4", "group": "SiH₃", "length_ang": 2.35, "bond_order": 0.98, "charge": 0.42, "angle_from_the_leaving_atom": 65}, {"atoms": "Si2–N6", "group": "NH₃", "length_ang": 1.871, "bond_order": 0.67, "charge": -0.76, "hydrogen_bonds_accepted": 0, "angle_from_the_leaving_atom": 150}]}], "barrier": {"at_25_C_kJ_per_mol": {"ωB97M-V": 39.3, "PBE0-D3(BJ)": 44.3, "r²SCAN-D4": 45.1, "LC-ωPBE-D3(BJ)": 40.3, "CCSD(T)": 48.8, "ωB97M-V in C-PCM": 44.2}, "range_over_the_methods_kJ_per_mol": 9.5, "that_range_as_percent_of_ωB97M-V's_barrier": 24, "by_ωB97M-V_it_runs": "from the separate reactants to held point 1", "its_parts_by_ωB97M-V_kJ_per_mol": {"energy_in_a_vacuum": 59.7, "the_continuum": -91.4, "zero_point_energy": 13.5, "thermal_enthalpy": -3.2, "minus_T_times_entropy": 60.6}, "the_same_rise_by_the_structures'_B3LYP-D4_kJ_per_mol": 38.3}, "rates": [{"celsius": 25, "barrier_by_ωB97M-V_kJ_per_mol": 39.3, "log10_of_the_rate_per_second_with_1_mol_per_L_of_etchant": {"ωB97M-V": 5.9, "PBE0-D3(BJ)": 5.0, "r²SCAN-D4": 4.9, "LC-ωPBE-D3(BJ)": 5.7, "CCSD(T)": 4.3, "ωB97M-V in C-PCM": 5.1}, "log10_of_the_dilute_rate_constant_from_the_separate_reactants_by_ωB97M-V_L_per_mol_s": 5.9}, {"celsius": 80, "barrier_by_ωB97M-V_kJ_per_mol": 50.5, "log10_of_the_rate_per_second_with_1_mol_per_L_of_etchant": {"ωB97M-V": 5.4, "PBE0-D3(BJ)": 5.0, "r²SCAN-D4": 4.8, "LC-ωPBE-D3(BJ)": 5.2, "CCSD(T)": 4.0, "ωB97M-V in C-PCM": 5.0}}], "other_minima": [{"point": "intermediate 2", "what": "an adduct", "molecules": "Si₄H₁₁OCl + NH₃ + 2 H₂O", "free_energy_at_25_C_kJ_per_mol": {"ωB97M-V": 21.3, "PBE0-D3(BJ)": 25.0, "r²SCAN-D4": 22.6, "LC-ωPBE-D3(BJ)": 24.3, "CCSD(T)": 34.9, "ωB97M-V in C-PCM": 17.0}, "energy_without_thermal_terms_by_ωB97M-V_kJ_per_mol": -44.2, "centre": "Si2", "centre's_charge": 0.35, "centre's_neighbours": [{"atoms": "Si2–Cl5", "group": "Cl, which leaves", "length_ang": 2.625, "bond_order": 0.3, "charge": -0.68, "hydrogen_bonds_accepted": 0}, {"atoms": "Si2–Si1", "group": "SiH₃", "length_ang": 2.338, "bond_order": 0.97, "charge": 0.4, "angle_from_the_leaving_atom": 82}, {"atoms": "Si2–Si3", "group": "SiH₃", "length_ang": 2.338, "bond_order": 0.98, "charge": 0.42, "angle_from_the_leaving_atom": 82}, {"atoms": "Si2–Si4", "group": "SiH₃", "length_ang": 2.337, "bond_order": 0.98, "charge": 0.41, "angle_from_the_leaving_atom": 82}, {"atoms": "Si2–O7", "group": "OH₂", "length_ang": 1.867, "bond_order": 0.45, "charge": -0.73, "hydrogen_bonds_accepted": 0, "angle_from_the_leaving_atom": 179}]}], "ways_into_side_wells": [{"from": "the reactants' complex", "to": "intermediate 2", "point": "held point 2", "what": "No lower saddle was found for this part, in which Si2–O7 forms. In its place this is the structure relaxed with Si2–O7 held apart, from which DFT falls to the bonded side when it's let go.", "force_left_on_that_bond_eV_per_ang": 0.1, "free_energy_at_25_C_kJ_per_mol": {"ωB97M-V": 34.9, "PBE0-D3(BJ)": 39.6, "r²SCAN-D4": 39.2, "LC-ωPBE-D3(BJ)": 37.2, "CCSD(T)": 39.6, "ωB97M-V in C-PCM": 40.0}, "energy_without_thermal_terms_by_ωB97M-V_kJ_per_mol": -23.2, "centre": "Si2", "centre's_charge": 0.23, "centre's_neighbours": [{"atoms": "Si2–Cl5", "group": "Cl, which leaves", "length_ang": 2.146, "bond_order": 0.79, "charge": -0.4, "hydrogen_bonds_accepted": 0}, {"atoms": "Si2–Si1", "group": "SiH₃", "length_ang": 2.348, "bond_order": 0.97, "charge": 0.41, "angle_from_the_leaving_atom": 102}, {"atoms": "Si2–Si3", "group": "SiH₃", "length_ang": 2.355, "bond_order": 0.96, "charge": 0.43, "angle_from_the_leaving_atom": 106}, {"atoms": "Si2–Si4", "group": "SiH₃", "length_ang": 2.347, "bond_order": 0.97, "charge": 0.41, "angle_from_the_leaving_atom": 103}, {"atoms": "Si2–O7", "group": "OH₂", "length_ang": 3.367, "bond_order": 0, "charge": -0.84, "hydrogen_bonds_accepted": 0, "angle_from_the_leaving_atom": 173}]}], "net_reaction": {"about": "That bond's reaction with the neutral reagent, between separate molecules in the continuum with no explicit water, each at 1 mol/L but for water, which is pure. Against eight measured equilibria, ωB97M-V's net reactions are 28 kJ/mol (109%) too favourable for the four in which HF replaces a borate's OH, and 6 (47%) off on average for the rest.", "smiles": "N + [SiH3][Si]([SiH3])([SiH3])Cl >> Cl + N[Si]([SiH3])([SiH3])[SiH3]", "free_energy_at_25_C_kJ_per_mol": {"ωB97M-V": 57.0, "PBE0-D3(BJ)": 58.5, "r²SCAN-D4": 57.2, "LC-ωPBE-D3(BJ)": 54.4, "CCSD(T)": 57.9, "ωB97M-V in C-PCM": 55.8}, "energy_without_thermal_terms_by_ωB97M-V_kJ_per_mol": 62.2}, "other_saddles_or_held_points": {"about": "These are the structures' own B3LYP-D4 energies, with no thermal terms, above the reactants' complex. None is on the paths above.", "list": [{"between": ["intermediate 2", "a side reaction's product"], "is_a_saddle": true, "energy_kJ_per_mol": -7.5, "changing_bonds_ang": ["Si–Cl 2.79", "N–H 1.55", "O–H 1.17", "O–H 1.25", "O–H 1.06"]}]}, "starts_in_the_search": 10227, "doubts": ["Some of these results are doubtful; see the notes after them."], "series": ["Si–Cl, with H or SiH₃ on the centre, in which what changes is the number of SiH₃ groups on the centre", "Si(SiH₃)₃–Cl with each etchant"], "structures_ang": {"the separate cluster": ["Si 0.657 1.879 1.065", "Si -0.379 0.236 -0.254", "Si 1.070 -0.647 -1.876", "Si -1.388 -1.443 1.040", "Cl -1.948 1.209 -1.313", "H -0.328 2.460 2.014", "H 1.196 2.957 0.197", "H 1.770 1.257 1.828", "H 1.616 0.451 -2.715", "H 2.188 -1.349 -1.195", "H 0.336 -1.608 -2.739", "H -2.103 -2.399 0.157", "H -0.334 -2.166 1.799", "H -2.352 -0.836 1.992"], "the reactants' complex": ["Si 0.498 -2.542 -1.511", "Si -0.703 -1.910 0.405", "Si -2.174 -0.102 0.108", "Si 0.538 -1.849 2.397", "Cl -2.101 -3.537 0.736", "N 0.938 1.460 -2.237", "O 1.122 0.105 0.066", "O 0.536 2.154 1.773", "O -0.733 3.850 -0.010", "H 0.286 -1.561 -2.605", "H 1.951 -2.624 -1.215", "H 0.039 -3.875 -1.985", "H -1.598 0.974 -0.733", "H -2.541 0.469 1.431", "H -3.413 -0.602 -0.546", "H 0.193 -3.018 3.248", "H 1.997 -1.884 2.120", "H 0.227 -0.610 3.157", "H 1.000 2.470 -2.084", "H 0.027 1.283 -2.666", "H 1.646 1.220 -2.934", "H 1.072 0.609 -0.824", "H 2.050 -0.161 0.156", "H -0.045 1.799 2.462", "H 0.771 1.374 1.210", "H -0.307 3.240 0.640", "H -1.276 3.268 -0.561"], "saddle 1": ["Si -1.446 -1.513 0.135", "Si 0.754 -1.143 -0.589", "Si 1.815 0.926 -0.276", "Si 1.080 -1.940 -2.776", "Cl 1.941 -2.546 0.562", "N -1.049 1.007 -1.837", "O -1.659 2.336 1.073", "O -0.728 0.987 3.319", "O 1.688 -0.359 3.225", "H -1.953 -0.426 1.002", "H -1.483 -2.788 0.901", "H -2.336 -1.655 -1.046", "H 1.097 1.798 0.681", "H 3.191 0.680 0.233", "H 1.923 1.620 -1.585", "H 0.603 -3.345 -2.868", "H 2.528 -1.902 -3.108", "H 0.337 -1.114 -3.763", "H -2.069 1.034 -1.771", "H -0.742 1.975 -1.962", "H -0.843 0.537 -2.721", "H -1.455 0.396 3.570", "H -1.207 3.190 0.989", "H -1.370 1.831 0.294", "H -1.052 1.454 2.513", "H 1.631 -1.112 2.617", "H 0.804 0.075 3.189"], "intermediate 1": ["Si 0.420 -3.438 0.120", "Si 0.285 -1.114 -0.138", "Si -1.761 -0.380 -1.004", "Si 1.609 0.073 1.385", "Cl -1.286 -1.330 2.120", "N 1.372 -0.836 -1.722", "O -1.858 1.804 2.260", "O -0.444 3.169 0.291", "O 0.900 1.997 -1.813", "H 1.033 -3.787 1.426", "H -0.928 -4.055 0.034", "H 1.265 -4.033 -0.956", "H -2.283 0.827 -0.326", "H -1.601 -0.063 -2.453", "H -2.757 -1.475 -0.893", "H 2.827 0.579 0.686", "H 2.058 -0.851 2.456", "H 0.918 1.230 1.993", "H 2.353 -1.116 -1.609", "H 1.355 0.184 -1.927", "H 1.022 -1.324 -2.555", "H -1.688 0.835 2.243", "H -1.532 2.093 3.126", "H -1.100 3.782 -0.073", "H -0.935 2.649 0.972", "H 0.359 2.199 -2.591", "H 0.397 2.379 -1.053"], "held point 1": ["Si 0.438 -3.639 -0.490", "Si 0.237 -1.300 -0.423", "Si -2.006 -0.652 -0.708", "Si 1.475 -0.376 1.348", "Cl -1.894 -0.584 3.012", "N 1.111 -0.662 -1.950", "O -1.528 2.395 2.333", "O -0.794 3.141 -0.193", "O 1.313 2.048 -1.493", "H -0.233 -4.183 0.717", "H -0.218 -4.179 -1.708", "H 1.870 -4.036 -0.485", "H -2.302 0.686 -0.157", "H -2.232 -0.628 -2.181", "H -2.890 -1.682 -0.115", "H 2.877 -0.271 0.852", "H 1.455 -1.295 2.508", "H 1.004 0.973 1.728", "H 2.066 -1.032 -2.048", "H 1.199 0.391 -1.886", "H 0.619 -0.884 -2.825", "H -1.629 1.426 2.538", "H -0.881 2.716 2.980", "H -1.035 2.840 0.720", "H -0.694 4.103 -0.122", "H 2.112 2.247 -0.982", "H 0.563 2.437 -0.971"], "intermediate 2": ["Si -0.155 -1.117 -1.814", "Si -1.066 -0.327 0.189", "Si -3.254 0.493 0.138", "Si -0.287 -1.224 2.203", "Cl -2.318 -2.631 0.080", "N 3.129 -1.310 0.077", "O -0.192 1.318 0.304", "O 2.313 1.196 0.614", "O -0.830 2.896 -1.678", "H -1.217 -1.326 -2.832", "H 0.819 -0.137 -2.381", "H 0.570 -2.397 -1.611", "H -4.027 -0.008 1.304", "H -3.943 0.077 -1.111", "H -3.278 1.984 0.190", "H 0.611 -0.271 2.917", "H -1.424 -1.531 3.108", "H 0.485 -2.469 1.957", "H 3.243 -1.454 -0.929", "H 2.499 -2.043 0.409", "H 4.041 -1.494 0.502", "H -0.395 1.974 -0.437", "H 0.841 1.291 0.440", "H 2.623 0.238 0.430", "H 2.548 1.374 1.538", "H -1.267 3.716 -1.397", "H -0.069 3.186 -2.206"], "held point 2": ["Si 0.584 -1.309 -1.439", "Si -1.007 -1.459 0.283", "Si -0.114 -2.099 2.366", "Si -2.554 0.296 0.464", "Cl -2.226 -3.104 -0.360", "N -1.153 2.016 -2.541", "O 1.026 0.872 1.612", "O 3.464 -0.470 1.055", "O 0.542 2.654 -0.465", "H -0.131 -1.201 -2.738", "H 1.493 -0.152 -1.284", "H 1.382 -2.564 -1.440", "H -0.639 -3.451 2.700", "H -0.531 -1.159 3.435", "H 1.367 -2.174 2.317", "H -3.251 0.488 -0.834", "H -3.561 -0.098 1.485", "H -1.917 1.567 0.880", "H -2.082 2.406 -2.362", "H -1.294 1.034 -2.786", "H -0.805 2.476 -3.386", "H 0.855 1.471 0.849", "H 1.878 0.434 1.407", "H 3.233 -1.409 1.136", "H 4.121 -0.324 1.754", "H -0.064 2.380 -1.220", "H 1.382 2.880 -0.891"]}, "notes_on_the_results": {"doubts": ["The highest point of the climb is held point 1, and no saddle, so the barrier is only a rough one."]}, "run_times": ["search by a learned potential (OrbMol-v2) plus a model of solvation (27 atoms): 912 s on 32 vCPUs (AMD EPYC).", "convergence of saddles, with the descents to their ends, by B3LYP-D4 in C-PCM water, in PySCF, 6 runs (27 atoms): 273 to 1,977 s each on 8 vCPUs (AMD EPYC, Intel Xeon).", "relaxation of the lowest candidates by B3LYP-D4 in C-PCM water, in PySCF, 6 runs (27 atoms): 48 to 942 s each on 8 vCPUs (AMD EPYC, Intel Xeon).", "vibrations by B3LYP-D4 in C-PCM water, in PySCF, 9 runs (14 to 27 atoms): 177 to 1,271 s each on 16 vCPUs (AMD EPYC).", "def2-TZVPD single points in PySCF, in four functionals in SMD water, and in ωB97M-V also in C-PCM and a vacuum, 12 runs (2 to 27 atoms): 9 to 898 s each on 4 vCPUs (AMD EPYC, Intel Xeon).", "search by a learned potential (OrbMol-v2) plus a model of solvation, 5 runs (13 to 27 atoms): 23 to 513 s each on 16 vCPUs (AMD EPYC).", "relaxed scan of a bond by B3LYP-D4 in C-PCM water, in PySCF (27 atoms): 1,780 s on 8 vCPUs (AMD EPYC).", "relaxation of the lowest candidates by B3LYP-D4 in C-PCM water, in PySCF, 5 runs (2 to 16 atoms): 16 to 99 s each on 4 vCPUs (AMD EPYC, Intel Xeon).", "vibrations by B3LYP-D4 in C-PCM water, in PySCF, 3 runs (2 to 13 atoms): 7 to 175 s each on 4 vCPUs (AMD EPYC).", "search by a learned potential (OrbMol-v2) plus a model of solvation, 2 runs (2 to 4 atoms): 9 to 14 s each on 4 vCPUs (AMD EPYC)."]}